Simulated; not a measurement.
{"formula": "Li6VCl8", "space_group": "Fm-3m", "property": "effective masses", "method": {"name": "r²SCAN+U without spin–orbit coupling or phonons, as the bare bands' conductivity masses, averaged over each edge's carriers at 300 K", "program": "The DFT code and BoltzTraP2 26.3.1"}, "notes": ["The distance to the next band is the least at one k-point, among the states within 0.1 eV of the edge.", "The masses are averaged over magnetic domains.", "The moments are held in their order, which a real crystal may have lost at 300 K. Another order, even of nearly the same energy, can halve or double a heavy mass.", "These masses can depend strongly on the U, and with the same U two codes differed by a quarter in one of our tests. Real carriers in such a crystal may hop as small polarons, which are left out.", "The remaining notes are on the crystal's structure and ground state.", "In our tests on five chlorides and bromides, the gap in r²SCAN with a U was up to 1.5 eV too narrow.", "r²SCAN+U can choose the wrong magnetic order, or give one to a crystal that really has none."], "caution": "Some of these results are doubtful; see the notes after them.", "structure": {"cell": {"a": 10.26}, "sites": [["Li", "24d", 0, 0.25, 0.25], ["V", "4a", 0, 0, 0], ["Cl", "8c", 0.25, 0.25, 0.25], ["Cl", "24e", 0.2429, 0, 0]], "relaxed_in": "r²SCAN+U (U = 1 eV on V)", "starting_structure": "a measured one from the Crystallography Open Database"}, "values": {"electron_mass_mₑ": 2.6, "electron_density_of_states_mass_mₑ": 2.7, "effective_density_of_conduction_states_at_300_K_per_cm3": 1.1e+20, "distance_to_the_next_conduction_band_of_its_spin_eV": 0.11, "hole_mass_mₑ": 17, "hole_density_of_states_mass_mₑ": 11, "effective_density_of_valence_states_at_300_K_per_cm3": 9.2e+20, "distance_to_the_next_valence_band_of_its_spin_eV": 0.0}, "ground_state": {"method": "r²SCAN+U", "program": "dft", "energy_above_hull_meV_per_atom": 0, "magnetic_order": "antiferromagnetic"}, "notes_on_the_results": {"notes": ["The magnetic cell is twice as large as the crystal's primitive cell. That folds the bands, so the next band can be the same one, brought from another wavevector.", "The remaining notes are on the crystal's structure and ground state.", "The spins lie 7.3 Å or more apart and hardly couple, so they would be paramagnetic at all but the lowest temperatures."], "on_the_method": {"known_error": "We have no test on magnets or on bands as narrow as its holes', whose masses depend strongly on the functional and the U, and whose real carriers often hop as small polarons."}}, "run_times": {"this_property": ["r²SCAN+U single point with band energies, 6 runs (30 atoms, 108 k-points, spin-polarised): from 12 s (bands at 1 k-point) to 1.7 min (bands at 320 k-points) on 16 vCPUs (AMD EPYC), summing to 4.4 min.", "BoltzTraP2, band interpolation and Boltzmann transport (30 atoms, 10 bands, 133 irreducible k-points): 3 s on 4 vCPUs (Intel Xeon).", "Together these used 71 vCPU-minutes."]}}